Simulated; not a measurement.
{"material": "amorphous SiO₂/largely crystalline HfO₂ with an oxide layer of 50% Ga and 50% Ti", "family": "dipole layers between amorphous silica and largely crystalline hafnia", "design": {"dopant": "Ga", "codopant": "Ti", "share": 50}, "added_cations_1e14_per_cm2": {"Ga": 3.63, "Ti": 3.63}, "method": "Learned potentials made this structure. NEP89 quenched the two films, and PET-MAD relaxed them, and then, with every mass set to 25 u, melted the middle of the stack at 5000 K, held it at 3200 K for 4.5 ps, cooled it to 1400 K in 9 ps and then to 100 K, and relaxed it. r²SCAN at 500 eV (PAW, Γ point, dipole correction) then relaxed it for up to 12 steps, towards 0.12 eV/Å. Atoms tagged 0 stayed where the potentials put them, and those tagged 2 moved as one body. The undoped stacks' and crystalline oxides' values were calculated beforehand in the DFT code, with the same PAW files. A threshold shift is the vacuum step of a blank, which is the same stack with a layer of HfO₂, less this stack's.", "check_against_measurements": "This method missed its check: for six elements, differences between mean shifts were 0.32 V off, where 0.25 was allowed and predicting no change gives 0.44. That supports a large change's direction, and not its size. The other quantities are unchecked. No measured shift was compared for Ga. Measured with Ti alone, in other stacks: about +0.25 V for 1 nm of its oxide (Maeng et al., Applied Physics Letters 96, 082905, 2010).", "limits": "There is no silicon channel, gate metal or fixed charge, and the layer was put at the interface by hand. The potentials have no explicit long-range electrostatics. PET-MAD's energies favour large dipoles more than r²SCAN's do, so it probably exaggerates differences between layers. The slab's free faces can set its gap. The melt's height is fixed by an assumed volume for each oxide, which the added thickness mostly repeats.", "note": "This is one small glass. Its step scatters from glass to glass by 0.6 to 1.2 V, depending on the layer, so only the mean of many is a prediction. A state's shares are as the DFT code divides it among the atoms, and another division would give other shares.", "zero_of_the_shifts": "The blank only adds HfO₂ to HfO₂, which should shift nothing, yet its vacuum step lies 0.26 ± 0.05 V from that of the stack with no layer, for an unknown cause. So the zero of these shifts is unsure by about that much, and those from the blank were mostly more negative than the measured ones.", "threshold_shift_of_all_cells_V": {"mean": 0.102, "standard_error": 0.063, "cells": 127, "mean_from_the_stack_with_no_layer": 0.364}, "r2SCAN": {"vacuum_step_hafnia_less_silica_eV": -0.157, "slab_gap_eV": 2.489, "highest_filled_state_shares": {"O": 0.96, "Si": 0.0, "Hf": 0.04, "Ga": 0.0, "Ti": 0.0}, "lowest_empty_state_shares": {"O": 0.21, "Si": 0.03, "Hf": 0.01, "Ga": 0.0, "Ti": 0.75}, "threshold_shift_V": -1.271, "largest_force_left_eV_per_angstrom": 0.111, "dopants": {"Ga": {"effective_coordination_number": 4.23, "oxygen_bond_angstrom": 1.881, "share_of_its_oxygens_on_Si": 0.4, "share_of_its_oxygens_on_Hf": 0.67}, "Ti": {"effective_coordination_number": 4.06, "oxygen_bond_angstrom": 1.845, "share_of_its_oxygens_on_Si": 0.53, "share_of_its_oxygens_on_Hf": 0.59}}, "Si_O_Si_bridges": 38, "oxygens_on_one_Si": 19, "O_O_bonds": 0}, "structure_from_the_learned_potentials": {"cell_angstrom": [10.5, 10.5, 29.0], "elements": "O Si Si Si O O O Si O O O Si Si O Si O Si Si Si O Si O O Si O O O Si Si O O O O O Si O O Si O O Si O O O O Si O O Si O O O O Si O Si O O O Si Si O O Si O O O O O O O O O O O O O O O Hf O O O Hf O O O Hf O O Hf O Hf O O O O Hf O O O Hf O O Hf O O Hf Hf Hf O O O Hf O Hf O O O O O Hf Hf Hf Hf O O O Hf Hf O O Hf O O O Hf Hf Hf O Hf O O O Ga O O O Ti Ga Ga O O Ti O O Ga O Ti O O Ti O O O O", "tags": "0011110000011011100100011010011000111010011111001101010011111000110111101221211111121212122121112112222112212112212122121212211112221222112122211111111111111111111111", "positions_angstrom": [[3.377, 3.662, 6.0], [4.443, 4.417, 6.984], [7.312, 6.782, 9.036], [0.769, 1.085, 11.735], [7.121, 7.46, 13.19], [9.754, 7.683, 12.202], [4.053, 10.207, 8.448], [3.452, 9.07, 7.446], [10.32, 10.194, 5.813], [0.429, 7.787, 7.097], [9.6, 4.135, 7.311], [0.371, 0.81, 15.734], [5.067, 0.241, 9.588], [0.727, 4.237, 5.356], [7.212, 8.681, 18.193], [5.173, 1.852, 9.537], [8.325, 8.342, 12.588], [1.226, 7.245, 8.445], [0.24, 4.218, 8.43], [1.48, 1.978, 15.769], [5.361, 7.169, 6.928], [0.87, 9.965, 8.268], [9.397, 2.346, 5.323], [7.891, 9.478, 9.792], [0.799, 1.215, 10.126], [4.699, 8.564, 6.541], [9.206, 3.847, 12.45], [9.644, 3.925, 5.724], [10.428, 0.563, 8.943], [9.865, 0.745, 12.309], [9.069, 0.014, 9.553], [4.219, 6.012, 6.861], [7.773, 5.666, 7.956], [6.551, 6.678, 5.936], [2.837, 3.221, 12.364], [5.7, 3.676, 18.923], [10.218, 3.72, 9.898], [0.819, 9.331, 6.768], [0.542, 9.38, 19.354], [2.749, 7.837, 8.283], [1.814, 3.294, 6.203], [8.295, 8.07, 9.079], [1.121, 2.836, 12.109], [0.95, 9.972, 15.041], [4.787, 6.363, 12.076], [0.56, 7.121, 11.426], [6.019, 4.172, 6.591], [0.948, 5.666, 8.541], [7.764, 3.55, 13.192], [2.917, 7.087, 14.735], [9.992, 1.498, 7.69], [0.54, 5.489, 11.553], [1.41, 1.772, 5.792], [4.564, 3.3, 9.868], [2.364, 9.515, 6.317], [7.235, 5.285, 6.446], [1.977, 7.451, 12.152], [3.243, 3.247, 10.806], [0.64, 7.699, 9.92], [10.453, 4.011, 11.478], [6.059, 5.498, 11.537], [4.112, 3.984, 8.508], [5.928, 7.349, 8.456], [10.37, 1.303, 6.108], [7.126, 6.282, 10.572], [7.754, 3.79, 14.833], [1.483, 3.366, 7.801], [7.743, 9.226, 11.366], [1.993, 0.184, 12.251], [5.028, 4.34, 15.998], [5.623, 4.242, 10.608], [8.346, 4.826, 5.33], [6.784, 8.966, 16.581], [3.478, 5.3, 21.86], [10.477, 0.05, 21.857], [6.946, 10.284, 18.562], [6.977, 7.828, 21.67], [5.2, 1.363, 20.021], [10.096, 3.89, 16.315], [3.738, 7.426, 19.313], [5.048, 5.898, 20.153], [3.138, 2.899, 18.15], [1.891, 1.104, 19.988], [10.478, 3.826, 23.246], [0.72, 7.68, 17.033], [8.726, 2.533, 23.617], [8.742, 8.272, 18.354], [1.727, 1.163, 22.139], [10.41, 5.607, 18.37], [5.227, 7.785, 23.625], [3.478, 3.825, 23.242], [4.521, 9.453, 13.819], [5.229, 1.162, 22.14], [8.811, 1.163, 20.013], [1.722, 4.311, 20.207], [0.325, 2.797, 18.538], [3.476, 2.574, 21.656], [10.239, 4.195, 19.821], [4.093, 9.324, 19.401], [1.731, 4.973, 23.676], [3.477, 0.047, 21.854], [8.727, 6.418, 22.157], [1.727, 2.532, 23.61], [4.581, 10.397, 11.108], [10.466, 5.856, 16.435], [8.728, 10.229, 23.673], [10.478, 5.302, 21.864], [2.102, 8.82, 16.256], [10.476, 9.082, 23.252], [3.541, 0.589, 18.917], [9.476, 1.437, 14.963], [5.228, 2.532, 23.612], [10.47, 2.578, 21.658], [10.404, 7.589, 19.323], [5.228, 4.972, 23.675], [0.069, 0.723, 19.099], [10.468, 7.829, 21.671], [8.725, 7.786, 23.632], [10.167, 0.547, 17.172], [6.976, 2.576, 21.657], [5.695, 6.816, 15.365], [8.727, 1.166, 22.142], [7.046, 2.032, 19.447], [5.23, 6.414, 22.153], [6.979, 3.825, 23.245], [6.278, 7.488, 18.756], [3.642, 2.038, 13.096], [8.205, 3.776, 19.577], [3.769, 5.925, 16.312], [3.478, 9.081, 23.249], [6.98, 5.301, 21.862], [1.729, 10.228, 23.67], [6.299, 8.729, 14.597], [5.226, 10.228, 23.671], [1.725, 7.786, 23.624], [8.729, 4.974, 23.677], [6.966, 5.517, 19.309], [3.58, 4.172, 19.829], [6.978, 9.08, 23.251], [2.458, 10.322, 17.4], [1.728, 6.415, 22.154], [6.978, 0.048, 21.857], [3.475, 7.826, 21.668], [8.791, 6.238, 20.102], [8.483, 0.733, 13.537], [7.552, 2.034, 17.289], [3.626, 5.481, 18.267], [1.894, 4.982, 16.252], [3.205, 6.474, 13.029], [4.836, 3.12, 17.31], [8.738, 2.767, 16.092], [7.268, 5.288, 17.345], [3.595, 7.752, 17.225], [6.564, 0.478, 16.76], [6.51, 10.102, 9.263], [8.317, 9.419, 13.836], [1.447, 3.263, 17.058], [7.38, 2.037, 12.886], [3.778, 0.196, 12.689], [2.84, 4.658, 13.082], [6.593, 0.34, 14.98], [7.097, 5.564, 15.623], [8.745, 6.311, 15.434], [1.853, 6.974, 19.921], [4.962, 1.246, 17.246], [6.772, 4.763, 12.795]]}, "structure_after_r2SCAN": {"cell_angstrom": [10.5, 10.5, 29.0], "elements": "O Si Si Si O O O Si O O O Si Si O Si O Si Si Si O Si O O Si O O O Si Si O O O O O Si O O Si O O Si O O O O Si O O Si O O O O Si O Si O O O Si Si O O Si O O O O O O O O O O O O O O O Hf O O O Hf O O O Hf O O Hf O Hf O O O O Hf O O O Hf O O Hf O O Hf Hf Hf O O O Hf O Hf O O O O O Hf Hf Hf Hf O O O Hf Hf O O Hf O O O Hf Hf Hf O Hf O O O Ga O O O Ti Ga Ga O O Ti O O Ga O Ti O O Ti O O O O", "tags": "0011110000011011100100011010011000111010011111001101010011111000110111101221211111121212122121112112222112212112212122121212211112221222112122211111111111111111111111", "positions_angstrom": [[3.377, 3.662, 6.0], [4.443, 4.417, 6.984], [7.333, 6.805, 9.016], [0.822, 1.092, 11.722], [7.247, 7.513, 13.234], [9.854, 7.636, 12.195], [4.053, 10.207, 8.448], [3.452, 9.07, 7.446], [10.32, 10.194, 5.813], [0.429, 7.787, 7.097], [9.6, 4.135, 7.311], [0.774, 1.01, 15.659], [5.063, 0.228, 9.609], [0.727, 4.237, 5.356], [7.72, 8.87, 18.127], [5.172, 1.835, 9.516], [8.459, 8.352, 12.591], [1.226, 7.245, 8.445], [0.24, 4.218, 8.43], [1.868, 2.197, 15.66], [5.361, 7.169, 6.928], [0.87, 9.965, 8.268], [9.397, 2.346, 5.323], [7.91, 9.48, 9.795], [0.826, 1.21, 10.108], [4.699, 8.564, 6.541], [9.339, 3.98, 12.435], [9.644, 3.925, 5.724], [10.428, 0.563, 8.943], [9.921, 0.771, 12.302], [9.062, 0.039, 9.543], [4.219, 6.012, 6.861], [7.773, 5.666, 7.956], [6.551, 6.678, 5.936], [2.903, 3.234, 12.371], [6.202, 3.883, 18.851], [10.241, 3.716, 9.892], [0.819, 9.331, 6.768], [1.0, 9.583, 19.272], [2.749, 7.837, 8.283], [1.814, 3.294, 6.203], [8.303, 8.1, 9.017], [1.203, 2.846, 12.074], [1.412, 10.195, 14.972], [4.876, 6.316, 11.962], [0.677, 7.129, 11.421], [6.019, 4.172, 6.591], [0.948, 5.666, 8.541], [7.926, 3.638, 13.195], [3.35, 7.117, 14.603], [9.992, 1.498, 7.69], [0.72, 5.493, 11.464], [1.41, 1.772, 5.792], [4.624, 3.303, 9.853], [2.364, 9.515, 6.317], [7.235, 5.285, 6.446], [2.067, 7.496, 12.163], [3.334, 3.305, 10.825], [0.68, 7.722, 9.917], [10.564, 4.043, 11.448], [6.162, 5.456, 11.476], [4.112, 3.984, 8.508], [5.928, 7.349, 8.456], [10.37, 1.303, 6.108], [7.212, 6.291, 10.545], [8.073, 3.956, 14.806], [1.483, 3.366, 7.801], [7.832, 9.184, 11.357], [2.068, 0.223, 12.228], [5.466, 4.52, 15.957], [5.762, 4.204, 10.525], [8.346, 4.826, 5.33], [7.206, 9.166, 16.548], [3.998, 5.51, 21.798], [10.997, 0.259, 21.795], [7.471, 10.476, 18.509], [7.497, 8.037, 21.608], [5.709, 1.584, 19.958], [10.508, 4.111, 16.222], [4.239, 7.63, 19.25], [5.554, 6.1, 20.096], [3.626, 3.094, 18.102], [2.387, 1.301, 19.94], [10.998, 4.036, 23.184], [1.2, 7.882, 16.946], [9.246, 2.742, 23.555], [9.25, 8.45, 18.212], [2.247, 1.372, 22.078], [10.897, 5.8, 18.31], [5.747, 7.994, 23.563], [3.998, 4.034, 23.18], [4.704, 9.653, 13.977], [5.749, 1.371, 22.078], [9.326, 1.384, 19.948], [2.231, 4.522, 20.159], [0.822, 3.008, 18.456], [3.996, 2.783, 21.594], [10.756, 4.392, 19.76], [4.626, 9.523, 19.282], [2.251, 5.182, 23.614], [3.997, 0.256, 21.792], [9.247, 6.628, 22.095], [2.247, 2.742, 23.548], [4.604, 10.397, 11.14], [10.904, 6.071, 16.382], [9.248, 10.438, 23.612], [10.998, 5.512, 21.802], [2.57, 9.085, 16.233], [10.996, 9.291, 23.19], [4.049, 0.798, 18.895], [9.847, 1.592, 14.902], [5.748, 2.741, 23.55], [10.99, 2.787, 21.597], [10.893, 7.786, 19.268], [5.748, 5.181, 23.613], [0.574, 0.933, 19.034], [10.988, 8.038, 21.609], [9.245, 7.995, 23.57], [10.616, 0.746, 17.113], [7.496, 2.785, 21.595], [6.103, 7.005, 15.482], [9.247, 1.375, 22.08], [7.566, 2.274, 19.418], [5.75, 6.623, 22.091], [7.499, 4.034, 23.183], [6.793, 7.684, 18.71], [3.733, 2.056, 13.085], [8.712, 4.003, 19.558], [4.22, 6.106, 16.272], [3.998, 9.29, 23.187], [7.5, 5.51, 21.8], [2.249, 10.437, 23.609], [6.554, 8.867, 14.63], [5.746, 10.437, 23.61], [2.245, 7.995, 23.562], [9.249, 5.183, 23.616], [7.472, 5.739, 19.276], [4.083, 4.368, 19.778], [7.498, 9.289, 23.189], [2.899, 10.568, 17.387], [2.248, 6.624, 22.092], [7.498, 0.257, 21.795], [3.995, 8.035, 21.606], [9.291, 6.479, 20.041], [8.626, 0.81, 13.657], [8.006, 2.246, 17.242], [4.117, 5.695, 18.22], [2.33, 5.175, 16.226], [3.331, 6.449, 12.957], [5.32, 3.302, 17.264], [9.165, 2.977, 16.012], [7.806, 5.48, 17.317], [4.039, 7.969, 17.134], [7.037, 0.671, 16.753], [6.507, 10.086, 9.302], [8.546, 9.443, 13.81], [1.9, 3.461, 16.966], [7.567, 2.126, 12.909], [3.837, 0.231, 12.746], [2.89, 4.653, 13.109], [7.042, 0.516, 14.94], [7.547, 5.772, 15.612], [9.174, 6.5, 15.331], [2.354, 7.197, 19.844], [5.434, 1.422, 17.196], [6.87, 4.777, 12.756]]}, "run_times": ["melt and quench of 2 cells with the learned potential PET-MAD, 64 runs (166 atoms): 3,446 to 5,649 s each on 4 vCPUs (AMD EPYC).", "r²SCAN relaxation, 128 runs (166 atoms): 92 to 744 s each on 16 vCPUs (AMD EPYC, Intel Xeon).", "HSE06 single point, 4 runs (166 atoms): 446 to 1,304 s each on 16 vCPUs (AMD EPYC, Intel Xeon)."]}